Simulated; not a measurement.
{"formula": "Pt3AuBi8", "space_group": "R-3", "property": "Mössbauer parameters", "of": {"nucleus": "197Au"}, "method": {"name": "r²SCAN+rVV10", "program": "dft", "known_error": "Those of linear gold(I) were 11 to 38% too small, and those of square-planar gold(III) up to 1.9 mm/s off, most of all where the measured one is near zero."}, "notes": ["Spin–orbit coupling is left out, which can move the gradients at and beside Pt, Au and Bi. In our tests it moved some heavy elements' by next to nothing, and Bi's in Bi₂Se₃ by over half.", "The line was fitted to shifts from −1.47 to +2.45 mm/s, so one outside that range may be further off."], "values": {"sites": {"Au": {"isomer_shift_mm_per_s": null, "quadrupole_splitting_mm_per_s": 0.08, "Vzz_1e21_V_per_m2": 0.79, "asymmetry": 0, "Vzz_axis": "along c"}}}, "structure": {"cell": {"a": 9.603, "c": 11.746}, "sites": [["Pt", "9d", 0.5, 0, 0.5], ["Au", "3b", 0, 0, 0.5], ["Bi", "6c", 0, 0, 0.1291], ["Bi", "18f", 0.0058, 0.259, 0.6259]], "relaxed_in": "r²SCAN+rVV10", "starting_structure": "a calculated one, made by putting other elements into a structure from the Materials Project or the Crystallography Open Database and relaxing it with the learned potential PET-OMat"}, "ground_state": {"method": "r²SCAN+rVV10", "program": "dft", "energy_above_hull_meV_per_atom": 7, "magnetic_order": "none"}, "notes_on_the_results": {"notes": ["The parameters are for atoms at rest. Velocities are for the γ ray of 77.3 keV. The splitting has the sign of eQVzz, for the ground level's tabulated quadrupole moment Q of +547 mb (Stone, IAEA, INDC(NDS)-0833, 2021).", "At Au the isomer shift comes out as +2.99 mm/s.", "At Au, a coarser mesh of k-points changes the quadrupole splitting by 0.02 mm/s.", "By Löwdin's projections in the DFT code, Au's d orbitals hold 9.59 electrons, and dxy + dx²−y² − (dxz + dyz)/2 − dz² is −0.04, with z along the axis of Vzz. These counts move charge from anions to cations, so they compare only between sites with like neighbours, and to about 0.03 electron. A positive imbalance makes Vzz more positive, but uneven p orbitals, which aren't counted, often outweigh it.", "The isomer shift is against a source in Pt, from the density at the nucleus by a straight line that is fitted to the measured shifts of 12 sites. It misses those by nearly a fifth of their range, so the shift isn't given as a value."]}, "run_times": {"this_property": ["r²SCAN+rVV10 single point with electric field gradients (12 atoms, 648 k-points): 93 s on 4 vCPUs (Intel Xeon).", "r²SCAN+rVV10 single point with electric field gradients on a coarser k-mesh as a check (12 atoms, 275 k-points): 43 s on 4 vCPUs (Intel Xeon).", "r²SCAN+rVV10 single point (12 atoms, 275 k-points): 17 s on 16 vCPUs (AMD EPYC).", "Together these used 14 vCPU-minutes."]}}